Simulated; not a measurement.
{"formula": "ReO3", "space_group": "Pm-3m", "property": "orbital make-up of the electronic states", "method": {"name": "r²SCAN, with Löwdin's projections of the states", "program": "our DFT code", "known_error": "In our tests on 61 crystals, our DFT code and VASP agreed within 0.05 eV on a centre and 1 point on a share nine times in ten, but another choice of orbitals often changes a share by 10 to 60% of itself, and typically moves a centre by 0.1 eV, or by 0.3 for an early metal's d and 0.7 for a metal's p."}, "notes": ["Our DFT code projects the states on free atoms' orbitals, made orthogonal by Löwdin's method, and our own script averages over energy, so counts and shares are approximate.", "A shell's centre is the mean energy of the middle 80% of its filled states, over all its element's atoms, and its marks are the means around their 10% and 90% points. Its count includes its share of the bonds, so a formally empty shell has one too.", "What a shell has below the lowest energy that is counted, as in the 2s bands of N, O and F, is left out, so its count can be short.", "Energies are from the Fermi level, and states are counted down to −12 eV. A shell may have gaps between its marks, so its centre is a mean and needn't be a level. Weight in a distant band can pull a mark far out, and the centre too.", "Densities of states are of both spins, and are converged to about 5%, except beside narrow peaks and in dips. Those at the Fermi level are averaged over about 0.1 eV, so beside a steep edge they take in its tail.", "The rest of the states lies in shells that aren't named, such as most elements' outer s, or in no orbital, as between the atoms. Most metals' empty p shells aren't projected on, so their neighbours' counts and shares take in part of that weight.", "These states are calculated without spin–orbit coupling, which would split Re 5d."], "structure": {"cell": {"a": 3.746}, "sites": [["Re", "1a", 0, 0, 0], ["O", "3d", 0.5, 0, 0]], "relaxed_in": "r²SCAN", "starting_structure": "a calculated one from the Materials Project"}, "values": {"filled_shells": {"Re 5d": {"electrons_per_atom": 4.1, "centre_eV": -6.06, "lower_mark_eV": -9.2, "upper_mark_eV": -1.0}, "O 2p": {"electrons_per_atom": 4.8, "centre_eV": -4.93, "lower_mark_eV": -8.3, "upper_mark_eV": -2.4}}, "states_at_the_fermi_level_per_eV_per_atom": 0.21, "mean_states_per_eV_per_atom_in_ranges_from_the_fermi_level": {"−1.5 to 0 eV": 0.15, "−0.3 to 0 eV": 0.2, "0 to 0.3 eV": 0.23, "0 to 1.5 eV": 0.33}, "shares_at_the_fermi_level_percent": {"Re 5d": 62, "O 2p": 36, "the rest": 2}, "states_at_the_fermi_level_per_eV_per_atom_of_its_element": {"Re 5d": 0.52, "O 2p": 0.1}}, "ground_state": {"method": "r²SCAN", "program": "our DFT code", "energy_above_hull_meV_per_atom": 0, "magnetic_order": "none"}, "notes_on_the_results": {"notes": ["Within 1.5 eV of the Fermi level the density of states, per eV and atom and averaged over about 0.1 eV, is highest (0.56) at the upper end of that range. Within 1.5 eV of the Fermi level it is lowest (0.083) at the lower end of that range.", "The remaining notes are on the crystal's structure and ground state.", "The crystal's relaxation began in space group P4/mbm with 8 atoms in the primitive cell, and ended within 0.03 Å of the higher symmetry of space group Pm-3m."]}, "run_times": {"this_property": ["Our DFT code, r²SCAN single point with density of states (4 atoms, 10×10×10 k-mesh, 18×18×18 k-mesh for the density of states): 6 s on 4 vCPUs (AMD EPYC)."]}}